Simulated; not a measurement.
{"what": "The least recoil energy that knocks Mg off a surface, as in sputtering and in the ion step of plasma atomic layer etching", "surface": "fluorinated MgO(111), with 13.1 bridging F per nm²", "kick": "It's given to the Mg atom, along the outward normal.", "series": "Other records change the material, its ending, the modifier, its coverage, the kicked atoms or the angle.", "method": "Born–Oppenheimer molecular dynamics in plane-wave PAW DFT, with r²SCAN in VASP, a cutoff of 400 eV and no dipole correction. It has Γ alone, Gaussian smearing of 0.08 eV, whose free energy it follows, and the PAW files F, Mg and O.", "search": "The kicked atoms are given one common velocity, and the rest start still, at 0 K. Velocity Verlet moves them on VASP's forces, with no thermostat and a time step that keeps each move under about 0.1 Å. As bonds stretch, the electrons are solved again from spin-polarised starts, and a lower state is taken. A trial near the threshold then goes back to about where that state became the lower. The energy that it still gains is added to the outward motion of the kicked atoms and their ligands. A trial ends once the leading atom has turned back, or has come clear, with whatever it carries, by 2.5 Å more than the covalent radii's sum and at least 4 Å, or by 0.8 Å less once it's over the whole slab and pulled by under 0.2 eV/Å. One that does neither in 1.6 ps or 700 steps, or that nears the slab's next image, counts as not leaving. One that is clear counts as leaving if it has energy to spare. That is its kinetic energy along the normal, less the binding that remains and the numerical drift of the total energy, of which a hot molecule, or one with atoms that weren't kicked, is charged only its rise's share. The binding comes from the slab and the fragment calculated apart, each neutral and as it stands. Kicks are tried until one that takes it off and one that doesn't lie within 6%. That assumes that a stronger kick never does less, which can fail where the atom runs into others or can take them with it. Where that seemed likely, a weaker kick was tried too.", "limits": "This is one site and one direction, and counts only the first flight. What leaves is taken to be neutral, and the electrons stay in their lowest state that was found. Their total spin is free to change, which a real flight may be too quick for, and would then cost more. There are no vibrations, which would spread the threshold, and no spin–orbit coupling, which would lower it for a heavy open-shell atom. It isn't the ion energy at which sputtering begins, since an ion passes on only part of its energy, and that has to be turned outwards.", "check_against_measurements": "Three thresholds in r²SCAN were checked against electron-beam damage. A threshold's largest part is the energy to free an atom, which was checked by 24 elements' cohesive energies, without zero-point or spin–orbit terms. In r²SCAN those are a mean of 0.36 eV (6%) off, and the differences between elements 0.51 eV (25%), of which 94% have the right sign. The three thresholds meet the marks that were set beforehand, and those differences miss theirs, of 20%. Neither check has a surface of this sort, so it's unchecked.", "slab": "Mg₃₆F₂₄O₂₄, over 91 Å². The slab was cut from the bulk crystal, with 3 layers of Mg, of which the lowest is held. Its outer plane is of F. Its back has the same ending, which is held too. Its lattice is r²SCAN+rVV10's, from our DFT code. Its free atoms were relaxed in r²SCAN in VASP, to a largest force of 0.03 eV/Å.", "threshold_in_r²SCAN": {"eV": 16.0, "between_eV": [15.72, 16.58], "found": "where the spare energy vanishes, by interpolation", "the_Mg_leaves_just_above_it_as": "Mg", "ratio_to_the_frozen_removal_energy": 1.26}, "the_kicked_atoms": {"about": "In r²SCAN, before the kick. Bonds are judged by distance, up to 1.25 times the covalent radii's sum, but none is counted between a compound's cations, and only one for an H on a non-metal. Bader's charges scatter by about 0.1 e between like atoms.", "kicked_mass_Da": 24.3, "depth_of_the_Mg_under_the_highest_atom_Å": 0.96, "bonds_to_the_rest_Å": {"Mg–O": [2.1, 2.1, 2.1], "Mg–F": [1.96, 1.96, 1.96]}, "in_the_way": "Going straight, a kicked Mg would pass 1.71 Å from F 76. They're 1.96 Å apart at rest, and their covalent radii sum to 1.98. So it probably has to squeeze past, and the threshold may not be a measure of its bonds alone.", "Bader_charges_e": {"the_kicked_Mg": 1.68, "mean_of_the_atoms_that_hold_it": {"F": -0.86, "O": -1.66}}, "the_slab's_gap_on_these_k_points_eV": 6.27}, "frozen_removal_energy": {"about": "The energy to take the kicked atoms far away with every atom frozen, theirs and the slab's, as single points on the r²SCAN structure. The slab and the free atoms are each neutral, and each the lowest that a few starting spins led to. The other methods start from r²SCAN's electronic states, and only rVV10 has long-range dispersion. Nothing relaxes, so it's more than a desorption energy.", "eV": {"r²SCAN": 12.65, "r²SCAN+rVV10": 12.8, "PBEsol": 11.94, "RPBE": 10.7, "HSE06": 12.83}, "the_methods": "agree that it costs energy", "spread_eV": 2.14, "spread_%_of_r²SCAN's": 16.9, "moments_in_r²SCAN_μB": {"free Mg": 0, "the slab that is left": 2.0}}, "trials_in_r²SCAN": [{"kick_eV": 15.72, "outcome": "Mg comes clear, but would fall back", "after_fs": 88, "steps_calculated": 77, "highest_rise_Å": 5.52, "kinetic_energy_along_the_normal_eV": 1.24, "binding_that_remains_eV": 1.54, "spare_eV": -0.33, "gained_by_changes_of_spin_state_eV": 0.07, "drift_of_the_total_energy_%_of_the_kick": 0.3}, {"kick_eV": 16.58, "outcome": "Mg leaves", "after_fs": 77, "steps_calculated": 78, "highest_rise_Å": 5.53, "kinetic_energy_along_the_normal_eV": 2.23, "binding_that_remains_eV": 1.33, "spare_eV": 0.82, "gained_by_changes_of_spin_state_eV": 0.05, "drift_of_the_total_energy_%_of_the_kick": 0.5}, {"kick_eV": 18.0, "outcome": "Mg leaves", "after_fs": 70, "steps_calculated": 64, "highest_rise_Å": 5.63, "kinetic_energy_along_the_normal_eV": 3.63, "binding_that_remains_eV": 1.2, "spare_eV": 2.4, "gained_by_changes_of_spin_state_eV": 0.13, "drift_of_the_total_energy_%_of_the_kick": 0.1}], "the_slowest_flight_that_left": {"about": "In r²SCAN, after the kick of 16.58 eV. The rise, the kinetic energy and the pull are along the normal, for the centre of mass of the kicked atoms with any ligands that hung on them, less any that have broken away. Their moment is that within the PAW spheres, which hold only part of it.", "columns": ["fs", "rise_Å", "kinetic_energy_eV", "the_cell's_potential_energy_eV", "pull_back_eV_per_Å", "moment_μB"], "rows": [[4.75, 0.54, 15.46, 1.12, 3.32, 0.0], [9.74, 1.08, 14.07, 2.25, 1.48, 0.0], [14.03, 1.53, 13.53, 2.4, 1.44, 0.0], [19.34, 2.06, 12.14, 3.42, 3.76, 0.0], [24.07, 2.51, 10.16, 5.11, 4.89, 0.0], [30.46, 3.04, 7.51, 7.65, 4.81, 0.0], [37.94, 3.58, 5.41, 9.74, 3.47, 0.11], [45.22, 4.02, 4.07, 10.72, 2.5, 0.17], [55.34, 4.55, 3.06, 11.59, 1.48, 0.23], [66.87, 5.09, 2.45, 11.8, 0.73, 0.19], [77.29, 5.53, 2.23, 12.09, 0.34, 0.15]], "hardest_pull_eV_per_Å": 5.1, "at_a_rise_of_Å": 2.87, "as_Mg_comes_clear": {"angle_from_the_normal_deg": 0, "kinetic_energy_of_its_sideways_motion_eV": 0.0, "kinetic_energy_of_the_slab_eV": 2.34, "largest_move_of_an_atom_of_the_slab_Å": 0.62}}, "least_energy_of_a_particle_that_could_give_the_kick": {"about": "By the kinematics of one elastic head-on collision, from the r²SCAN threshold. They hold only for one direct hit from behind the atom, as by an electron that has crossed a thin foil, and aren't thresholds for a plasma's ions.", "an_ion_eV": {"He": 32.9, "Ne": 16.1, "Ar": 17.0, "Kr": 22.9, "Xe": 30.3}, "an_electron_keV": 154.0}, "tests_of_the_method": {"The frozen removal energy in r²SCAN on a shifted 2×2 mesh": {"eV": 12.7, "difference_eV": 0.05, "difference_%": 0.4}}, "structure": {"about": "In Å, with atoms counted from 0.", "cell": [[10.276, 0.0, 0.0], [-5.138, 8.899, 0.0], [0.0, 0.0, 20.8]], "symbols": ["F", "F", "F", "F", "F", "F", "F", "F", "F", "F", "F", "F", "Mg", "Mg", "Mg", "Mg", "Mg", "Mg", "Mg", "Mg", "Mg", "Mg", "Mg", "Mg", "O", "O", "O", "O", "O", "O", "O", "O", "O", "O", "O", "O", "Mg", "Mg", "Mg", "Mg", "Mg", "Mg", "Mg", "Mg", "Mg", "Mg", "Mg", "Mg", "O", "O", "O", "O", "O", "O", "O", "O", "O", "O", "O", "O", "Mg", "Mg", "Mg", "Mg", "Mg", "Mg", "Mg", "Mg", "Mg", "Mg", "Mg", "Mg", "F", "F", "F", "F", "F", "F", "F", "F", "F", "F", "F", "F"], "positions": [[3.424, 0.003, 2.0], [5.992, 1.486, 2.0], [-1.715, 2.969, 2.0], [0.855, 1.486, 2.0], [3.424, 5.936, 2.0], [8.561, 0.003, 2.0], [-4.283, 7.419, 2.0], [-1.714, 5.936, 2.0], [5.992, 4.452, 2.0], [0.854, 7.419, 2.0], [3.424, 2.969, 2.0], [0.854, 4.452, 2.0], [-0.002, 0.003, 2.96], [7.705, 1.486, 2.961], [2.567, 1.486, 2.961], [5.136, 0.003, 2.961], [-0.002, 5.936, 2.961], [-2.571, 4.452, 2.961], [2.567, 7.419, 2.961], [5.136, 2.969, 2.961], [2.567, 4.452, 2.961], [-0.002, 2.969, 2.961], [-2.57, 7.419, 2.961], [5.136, 5.936, 2.961], [-0.858, 1.486, 4.177], [1.711, 5.936, 4.176], [6.849, 0.003, 4.177], [4.28, 7.419, 4.176], [-0.858, 4.452, 4.177], [-0.858, 7.419, 4.177], [1.711, 0.003, 4.177], [4.28, 1.486, 4.176], [-3.427, 5.936, 4.176], [6.849, 2.969, 4.177], [4.28, 4.452, 4.177], [1.711, 2.969, 4.176], [0.854, 4.452, 5.388], [0.854, 1.486, 5.388], [3.423, 5.936, 5.388], [8.561, 0.003, 5.388], [-1.715, 2.969, 5.388], [-4.284, 7.419, 5.388], [5.992, 4.452, 5.388], [5.992, 1.486, 5.388], [0.854, 7.419, 5.388], [3.423, 2.969, 5.388], [3.423, 0.003, 5.388], [-1.715, 5.936, 5.388], [5.136, 2.969, 6.6], [5.136, 5.936, 6.599], [2.567, 1.486, 6.599], [-0.002, 0.003, 6.599], [2.567, 4.453, 6.599], [-0.002, 2.969, 6.599], [-2.571, 7.419, 6.6], [7.705, 1.486, 6.6], [-0.002, 5.936, 6.6], [2.567, 7.419, 6.599], [5.136, 0.003, 6.6], [-2.571, 4.453, 6.6], [6.848, 2.969, 7.815], [1.71, 2.97, 7.815], [1.71, 0.003, 7.815], [4.279, 7.419, 7.815], [-0.858, 7.419, 7.815], [4.279, 1.486, 7.815], [1.71, 5.936, 7.815], [-0.858, 4.453, 7.815], [6.848, 0.003, 7.816], [-0.858, 1.486, 7.815], [4.279, 4.453, 7.815], [-3.428, 5.936, 7.816], [0.854, 1.486, 8.776], [8.561, 0.003, 8.776], [3.423, 2.97, 8.775], [0.854, 7.419, 8.776], [5.992, 1.486, 8.776], [-1.714, 2.969, 8.776], [3.423, 0.003, 8.776], [5.992, 4.453, 8.776], [-1.715, 5.936, 8.776], [-4.284, 7.419, 8.776], [0.854, 4.453, 8.776], [3.423, 5.936, 8.775]], "held_atoms": [0, 1, 2, 3, 4, 5, 6, 7, 8, 9, 10, 11, 12, 13, 14, 15, 16, 17, 18, 19, 20, 21, 22, 23], "kicked_atoms": [60], "direction_of_the_kick": [0, 0, 1], "moves_of_over_0.2_Å_by_the_end_of_the_trial_at_16.58_eV": {"Mg 60": [0.0, 0.0, 5.53], "Mg 65": [0.23, 0.06, 0.27], "Mg 67": [-0.17, -0.17, 0.27], "Mg 68": [-0.06, 0.23, 0.27], "Mg 69": [-0.17, 0.17, 0.27], "Mg 70": [0.23, -0.06, 0.27], "Mg 71": [-0.06, -0.23, 0.27], "F 76": [-0.14, -0.24, 0.55], "F 77": [0.28, 0.0, 0.55], "F 79": [-0.14, 0.24, 0.55]}}, "run_times": ["r²SCAN relaxation in VASP (84 atoms): 265 s on 16 vCPUs (AMD EPYC).", "single point in VASP (r²SCAN), 7 runs (83 to 84 atoms): 77 to 541 s each on 16 vCPUs (AMD EPYC, Intel Xeon).", "single points of a free atom or molecule in VASP, in several spin states (r²SCAN) (1 atoms): 22 s on 16 vCPUs (AMD EPYC).", "a leg of a r²SCAN trajectory in VASP, 10 runs (84 atoms): 2,721 to 6,547 s each on 16 vCPUs (AMD EPYC, Intel Xeon).", "single points in VASP (r²SCAN, r²SCAN+rVV10, PBEsol, RPBE), 2 runs (83 to 84 atoms): 128 to 204 s each on 16 vCPUs (Intel Xeon).", "single points of a free atom or molecule in VASP, in several spin states (r²SCAN, r²SCAN+rVV10, PBEsol, RPBE) (1 atoms): 121 s on 16 vCPUs (Intel Xeon).", "r²SCAN single point in VASP, with Bader's charges by critic2 (84 atoms): 82 s on 16 vCPUs (AMD EPYC).", "single points in VASP (r²SCAN, HSE06), 2 runs (83 to 84 atoms): 253 to 713 s each on 16 vCPUs (AMD EPYC).", "single points of a free atom or molecule in VASP, in several spin states (r²SCAN, HSE06) (1 atoms): 31 s on 16 vCPUs (AMD EPYC)."]}